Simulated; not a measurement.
{"formula": "Cu4SnS4", "space_group": "P2_1/c", "property": "Mössbauer parameters", "of": {"nucleus": "119Sn"}, "method": {"name": "r²SCAN", "program": "dft", "known_error": "In our tests its isomer shifts missed 27 measured ones by 0.12 mm/s on average, and its splittings were typically a quarter off, and too large for tin(II)."}, "notes": ["The parameters are for atoms at rest. Velocities are for the γ ray of 23.87 keV. The splitting has the sign of eQVzz, for the excited level's tabulated quadrupole moment Q of −132 mb (Stone, IAEA, INDC(NDS)-0833, 2021). A site's number counts its element's sites in the structure's order.", "The isomer shift is against CaSnO₃ or SnO₂, from the density at the nucleus by a straight line that is fitted to the measured shifts of 27 sites. How well it ranks similar crystals hasn't been tested.", "Spin–orbit coupling is left out, which can move the gradients at and beside Sn. In our tests it moved some heavy elements' by next to nothing, and Bi's in Bi₂Se₃ by over half.", "The remaining notes are on the crystal's structure and ground state.", "r²SCAN puts Cu's and Ag's filled d levels too high, so such a compound's gap is typically 0.6 to 1.1 eV too narrow, and can close."], "caution": "The crystal's structure or ground state is in some doubt; see the notes after the results.", "values": {"sites": {"Sn1": {"isomer_shift_mm_per_s": 1.82, "quadrupole_splitting_mm_per_s": 0.38, "Vzz_1e21_V_per_m2": -4.53, "asymmetry": 0.14, "Vzz_axis": "at 30° to its shortest bond (to S)"}, "Sn2": {"isomer_shift_mm_per_s": 1.86, "quadrupole_splitting_mm_per_s": 0.32, "Vzz_1e21_V_per_m2": -3.65, "asymmetry": 0.63, "Vzz_axis": "at 16° to its shortest bond (to S)"}}, "mean_isomer_shift_mm_per_s": 1.84}, "structure": {"cell": {"a": 9.999, "b": 13.397, "c": 10.16, "beta": 100.74}, "sites": [["Cu", "4e", 0.065, 0.1585, 0.0686], ["Cu", "4e", 0.1705, 0.1439, 0.4241], ["Cu", "4e", 0.1847, 0.6577, 0.1826], ["Cu", "4e", 0.2291, 0.5888, 0.4912], ["Cu", "4e", 0.297, 0.1609, 0.8177], ["Cu", "4e", 0.336, 0.6824, 0.7195], ["Cu", "4e", 0.3846, 0.0533, 0.5368], ["Cu", "4e", 0.4192, 0.6826, 0.9832], ["Sn", "4e", 0.0538, 0.5853, 0.8129], ["Sn", "4e", 0.436, 0.0857, 0.1784], ["S", "4e", -0.006, 0.5899, 0.2438], ["S", "4e", 0.1115, 0.6776, 0.619], ["S", "4e", 0.1347, 0.1807, 0.6284], ["S", "4e", 0.2481, 0.5816, 1.0051], ["S", "4e", 0.2404, 0.0792, 0.9944], ["S", "4e", 0.3609, 0.6744, 0.3683], ["S", "4e", 0.38, 0.1773, 0.3746], ["S", "4e", 0.4849, 0.0832, 0.7497]], "relaxed_in": "r²SCAN", "starting_structure": "a measured one from the Crystallography Open Database"}, "ground_state": {"method": "r²SCAN", "program": "dft", "energy_above_hull_meV_per_atom": 51, "magnetic_order": "none"}, "notes_on_the_results": {"notes": ["By Löwdin's projections, Sn1's valence shell holds 1.30 s and 1.94 p electrons, of which the p orbital along the axis of Vzz holds 0.66 electrons, and the two across it 0.64 each on average; Sn2's valence shell holds 1.31 s and 1.94 p electrons, of which the p orbital along the axis of Vzz holds 0.65 electrons, and the two across it 0.64 each on average. These counts move charge from anions to cations, so they compare only between sites with like neighbours, and to about 0.03 electron. In our tests an imbalance of under 0.2 electron followed the gradient poorly. In a few test crystals an s electron was worth about +3.6 mm/s of shift, and a p electron −0.4.", "The remaining notes are on the crystal's structure and ground state.", "The ground state's band edges weren't searched for again with spin–orbit coupling, so its gap with that may be too wide."]}, "run_times": {"this_property": ["r²SCAN single point with electric field gradients, 2 runs (72 atoms): 3.2 min (40 k-points) and 5.0 min (90 k-points) on 16 vCPUs (Intel Xeon).", "r²SCAN single point (72 atoms, 72 k-points): 10 min on 16 vCPUs (Intel Xeon).", "Together these used 5.0 vCPU-hours."]}}